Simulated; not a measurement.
{"series": "Ru(EtCp)(dmpd)* → Ru(cyclo[C(CH2CH3)CCHCHCH])(dmpd)* + H* (dmpd is 2,4-dimethylpentadienyl, C7H11) (EtCp is ethylcyclopentadienyl, C7H9) on Ru(10-15)", "what_changes": "the layer that covers the face", "about": "These values are gathered from the members' own records, and the series may have further members that aren't given here. A pair of members is compared in the methods that have both. The methods disagree on it if two put it in opposite orders, each by more than any stated margin, and it's otherwise too close to tell if one is within that margin. Signs are counted likewise. A percentage is null where the mean size is within the margin. Agreement between methods doesn't show that they're right.", "quantities": [{"quantity": "the top above the free molecule, in eV", "methods_and_checks": ["Plane-wave PAW DFT. rev-vdW-DF2 made the structures and vibrations, from starts that learned potentials proposed, and r²SCAN+rVV10, optB88-vdW and RPBE are single points on those structures. optB88-vdW is close kin to rev-vdW-DF2, so their agreement shows little. RPBE has no dispersion, so it binds large fragments too weakly, to the slab and to each other. A star marks what is adsorbed. Energies are electronic, with no zero-point energy unless they say so. PET-MAD ran with D3 dispersion. A covered cell keeps its whole layer, and no barrier to getting through that is counted. Against 15 barriers of small molecules on Ru, Rh, Ir and NiAl, derived from measurements (three are those of functionals that match molecular beams, one of them RPBE), the mean absolute error was 0.41 eV (46% of the mean size) in rev-vdW-DF2, 0.50 (55%) in r²SCAN+rVV10, 0.35 (39%) in optB88-vdW and 0.16 (18%) in RPBE. On average rev-vdW-DF2 put the 7 from the gas 0.56 eV (77%) too low, the 5 splittings on the surface 0.29 eV (31%) too low and the 3 recombinations 0.28 eV (22%) too high. In rev-vdW-DF2, 29 differences between them of over 0.2 eV (0.87 on average) were 58% off, and 86% had the right sign. So rev-vdW-DF2 missed our pass mark (0.2 eV and 25%, with differences under 50% off and 85% right in sign). RPBE met it. Trends between faces are barely tested. No measured case had a halogen, a precursor or a large ligand, or was on Mo or a silicide. That check is of clean faces. Among spectators only two values were checked, water's binding among O on Ru and CO's barrier to burning among O on Rh (with 0.44 of a layer, against the measured 0.5), and the mean absolute error was 0.18 eV (20% of the mean size) in rev-vdW-DF2, 0.33 (37%) in r²SCAN+rVV10, 0.18 (21%) in optB88-vdW and 0.27 (30%) in RPBE. These are too few for a pass."], "members": [{"member": "(EtCp)*, 2 in the cell, or 1.2 a nm² (EtCp is ethylcyclopentadienyl, C7H9)", "rev-vdW-DF2": -2.69, "r²SCAN+rVV10": -3.12, "optB88-vdW": -2.65, "RPBE": 1.1}, {"member": "dmpd*, 2 in the cell, or 1.2 a nm² (dmpd is 2,4-dimethylpentadienyl, C7H11)", "rev-vdW-DF2": -1.92, "r²SCAN+rVV10": -2.45, "optB88-vdW": -1.8, "RPBE": 2.27}, {"member": "CO*, 10 in the cell, or 5.9 a nm²", "note": "Its own record lists doubts.", "rev-vdW-DF2": -2.19, "r²SCAN+rVV10": -2.84, "optB88-vdW": -1.97, "RPBE": 2.46}, {"member": "NH*, 10 in the cell, or 5.9 a nm²", "note": "Its own record lists doubts. ", "rev-vdW-DF2": -1.11, "r²SCAN+rVV10": -1.47, "optB88-vdW": -1.01, "RPBE": 2.45}, {"member": "O*, 10 in the cell, or 5.9 a nm²", "note": "Its own record lists doubts. ", "rev-vdW-DF2": -2.14, "r²SCAN+rVV10": -2.43, "optB88-vdW": -2.3, "RPBE": 0.86}, {"member": "H*, 20 in the cell, or 11.8 a nm²", "note": "Its own record lists doubts.", "rev-vdW-DF2": -1.76, "r²SCAN+rVV10": -2.31, "optB88-vdW": -1.49, "RPBE": 1.51}], "agreement": {"margin": 0.05, "all methods but RPBE": {"on_each_member's_sign": {"agree": 6, "disagree": 0}, "on_each_pair's_order": {"agree": 13, "disagree": 1, "too_close_to_tell": 1}}, "all methods": {"on_each_member's_sign": {"agree": 0, "disagree": 6}, "on_each_pair's_order": {"agree": 8, "disagree": 5, "too_close_to_tell": 2}}, "r²SCAN+rVV10 against rev-vdW-DF2": {"on_each_member's_sign": {"agree": 6, "disagree": 0}, "on_each_pair's_order": {"agree": 13, "disagree": 0, "too_close_to_tell": 2}, "mean_difference": -0.468, "mean_absolute_difference_as_percent_of_the_mean_size": 23.8, "mean_absolute_difference_in_changes_between_members_as_percent_of_their_mean_size": 26.2}, "optB88-vdW against rev-vdW-DF2": {"on_each_member's_sign": {"agree": 6, "disagree": 0}, "on_each_pair's_order": {"agree": 14, "disagree": 0, "too_close_to_tell": 1}, "mean_difference": 0.0983, "mean_absolute_difference_as_percent_of_the_mean_size": 7.7, "mean_absolute_difference_in_changes_between_members_as_percent_of_their_mean_size": 28.8}, "RPBE against rev-vdW-DF2": {"on_each_member's_sign": {"agree": 0, "disagree": 6}, "on_each_pair's_order": {"agree": 9, "disagree": 4, "too_close_to_tell": 2}, "mean_difference": 3.74, "mean_absolute_difference_as_percent_of_the_mean_size": 190.2, "mean_absolute_difference_in_changes_between_members_as_percent_of_their_mean_size": 119.4}}}]}